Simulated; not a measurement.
{"material": "amorphous Mg₀.₆Ba₀.₄O₁ on Si", "family": "amorphous insulators on silicon, germanium and other cubic channels", "design": {"channel": "Si", "host": "Mg", "guest": "Ba", "share": 0.4, "nitrogen": 0}, "what": "one cell of amorphous Mg₀.₆Ba₀.₄O₁", "formula": "Ba22Mg33O55", "method": "Quenched from the melt with the learned potential PET-MAD, which also gave the vibrations, and relaxed with its cell in r²SCAN (our DFT code). The gap with vibrations is from one snapshot, so its difference from the gap at rest is noisy. A gap is at Γ. It passes over one filled level for every 20 anions, and up to as many empty ones that are spread over fewer than ten atoms. The optical permittivity is from r²SCAN in VASP.", "check_against_measurements": {"summary": "This method failed its check, against internal photoemission from one group on 12 channels and photoemission from seven groups on silicon. Between channels, a change in the insulator's conduction edge over the channel's valence edge was 0.68 eV off (root mean square), where 0.5 was allowed and predicting no change gives 0.70. A change of insulator was 0.69 eV off for electrons, against 0.64, and 0.87 for holes, against 0.92. Without silica, both were about twice as far off as predicting no change. Against internal photoemission, the conduction edges of insulators other than silica lay 0.5 eV too low on silicon, on average, and 0.5 eV too high on germanium. Barriers for holes were 0.7 eV too high on average, and Al₂O₃'s and HfO₂'s on silicon 0.9 to 2.3 eV too high. Nine of the alloy channels weren't compared, SiGe among them. The channel's gap, which the barrier for electrons subtracts, is unchecked, as are the density, the permittivity and the bonds.", "properties": {}}, "caveats": ["By our own rule, a cell is partly crystallised if its cations' strongest Bragg peak is over half a perfect crystal's. Glassy ones have 0.15 to 0.4 of it, and some lie between.", "The hybrid's gaps of these glasses can miss those of real films by about 2 eV either way. Silica's is 9.9 eV against a measured 8.9 (Afanas'ev and Stesmans, 2000)."], "quench_ps": 13.8, "partly_crystallised": false, "density_g_cm3": 4.244, "optical_permittivity_zz": 3.29, "gap_ev": {"r2scan": 2.891, "hse06": 3.782, "dielectric_dependent_pbe0": 4.965, "dielectric_dependent_pbe0_with_vibrations": 4.699}, "cations": {"Ba": {"anions_around": 5.409, "median_bond_angstrom": 2.715}, "Mg": {"anions_around": 4.061, "median_bond_angstrom": 1.991}}, "largest_force_left_ev_angstrom": 0.042, "structure_from_learned_potential": {"lattice_angstrom": [[12.293, 0.0, 0.0], [0.0, 12.293, 0.0], [0.0, 0.0, 12.293]], "sites_fractional": [["Ba", 0.2028, 0.0573, 0.1336], ["O", 0.8211, 0.2766, 0.8137], ["Mg", 0.754, 0.1283, 0.8081], ["Ba", 0.3541, 0.7161, 0.2181], ["O", 0.6297, 0.8669, 0.7224], ["O", 0.0776, 0.9881, 0.5803], ["O", 0.4661, 0.4371, 0.6054], ["Mg", 0.4567, 0.6209, 0.9182], ["Mg", 0.4868, 0.8256, 0.6644], ["O", 0.2067, 0.3888, 0.5545], ["Mg", 0.4686, 0.7771, 0.4551], ["O", 0.8503, 0.3973, 0.0312], ["O", 0.0831, 0.1997, 0.7724], ["O", 0.5426, 0.4541, 0.2157], ["Mg", 0.7926, 0.8793, 0.7429], ["Ba", 0.1388, 0.9672, 0.773], ["Mg", 0.9047, 0.7582, 0.4728], ["O", 0.7791, 0.3582, 0.3472], ["Ba", 0.7015, 0.7632, 0.1811], ["Mg", 0.1379, 0.5427, 0.2544], ["O", 0.5797, 0.5713, 0.8082], ["Ba", 0.3297, 0.0103, 0.5271], ["Ba", 0.9198, 0.2333, 0.2278], ["O", 0.7894, 0.0426, 0.6774], ["Mg", 0.4135, 0.4368, 0.1202], ["O", 0.5191, 0.9108, 0.5283], ["O", 0.1703, 0.7582, 0.854], ["O", 0.1042, 0.3868, 0.3092], ["O", 0.3181, 0.8096, 0.4202], ["Mg", 0.5057, 0.8319, 0.0193], ["Mg", 0.9236, 0.9219, 0.189], ["O", 0.1024, 0.4954, 0.1048], ["O", 0.3074, 0.3131, 0.1564], ["O", 0.8381, 0.5884, 0.1825], ["Ba", 0.4852, 0.5098, 0.4029], ["Ba", 0.5081, 0.3397, 0.78], ["O", 0.6884, 0.2141, 0.0799], ["Mg", 0.8709, 0.7606, 0.9291], ["O", 0.9306, 0.8834, 0.8273], ["O", 0.7757, 0.7241, 0.8091], ["O", 0.3484, 0.2085, 0.6705], ["Mg", 0.9482, 0.2557, 0.7284], ["Ba", 0.9907, 0.4752, 0.5087], ["O", 0.0762, 0.9262, 0.19], ["O", 0.6008, 0.9539, 0.0771], ["Ba", 0.6578, 0.4895, 0.0559], ["Ba", 0.0075, 0.7162, 0.725], ["Mg", 0.1494, 0.3497, 0.1543], ["Mg", 0.798, 0.5066, 0.3122], ["O", 0.6041, 0.1682, 0.8371], ["Ba", 0.6049, 0.2643, 0.2626], ["O", 0.5992, 0.6981, 0.0141], ["O", 0.0809, 0.6868, 0.2522], ["Mg", 0.9286, 0.6849, 0.2776], ["Ba", 0.0952, 0.1833, 0.4961], ["Ba", 0.8192, 0.4987, 0.8304], ["O", 0.3774, 0.3178, 0.4025], ["Ba", 0.1186, 0.8796, 0.3831], ["O", 0.6922, 0.0356, 0.4423], ["O", 0.8856, 0.8394, 0.3275], ["Mg", 0.3465, 0.2642, 0.0067], ["Mg", 0.3394, 0.2094, 0.2922], ["O", 0.8863, 0.5574, 0.6588], ["O", 0.0875, 0.0384, 0.9561], ["O", 0.3684, 0.57, 0.0431], ["O", 0.8275, 0.8484, 0.5789], ["O", 0.8237, 0.0911, 0.9508], ["O", 0.9167, 0.0897, 0.4432], ["O", 0.3477, 0.6041, 0.7889], ["O", 0.4219, 0.1267, 0.9912], ["O", 0.3401, 0.8834, 0.7011], ["Mg", 0.8223, 0.9946, 0.3649], ["Mg", 0.9181, 0.9957, 0.5798], ["O", 0.8135, 0.0358, 0.2124], ["Mg", 0.9447, 0.5205, 0.0717], ["Mg", 0.1009, 0.1982, 0.9357], ["Mg", 0.9385, 0.9836, 0.9512], ["O", 0.8841, 0.8569, 0.0528], ["O", 0.0514, 0.7135, 0.5183], ["Mg", 0.5621, 0.2096, 0.9863], ["Mg", 0.6233, 0.7326, 0.8477], ["O", 0.4855, 0.3518, 0.9954], ["O", 0.5397, 0.7382, 0.3201], ["O", 0.4657, 0.7869, 0.8698], ["Mg", 0.6736, 0.9509, 0.5781], ["O", 0.2776, 0.5477, 0.3457], ["Mg", 0.2223, 0.2645, 0.7468], ["Mg", 0.2375, 0.4002, 0.3953], ["Ba", 0.4657, 0.0195, 0.8215], ["Ba", 0.7668, 0.2211, 0.5215], ["O", 0.4844, 0.6838, 0.582], ["O", 0.937, 0.2953, 0.5823], ["Mg", 0.8127, 0.2547, 0.9752], ["O", 0.3812, 0.8882, 0.1021], ["Ba", 0.5541, 0.9626, 0.3227], ["O", 0.9537, 0.6253, 0.9482], ["Ba", 0.2444, 0.6486, 0.5343], ["Ba", 0.1009, 0.7699, 0.0517], ["Mg", 0.4651, 0.5712, 0.6905], ["Ba", 0.2011, 0.5221, 0.9204], ["O", 0.2328, 0.1052, 0.3524], ["O", 0.8431, 0.6222, 0.4086], ["O", 0.2372, 0.3008, 0.9002], ["O", 0.4572, 0.1167, 0.2374], ["Ba", 0.7158, 0.6562, 0.6067], ["Mg", 0.4583, 0.0276, 0.1061], ["O", 0.0712, 0.2315, 0.0898], ["Mg", 0.7306, 0.0516, 0.0764], ["Mg", 0.3174, 0.7623, 0.8068], ["Mg", 0.3572, 0.3278, 0.5614]]}, "structure_after_r2scan": {"lattice_angstrom": [[12.428, 0.119, 0.156], [0.119, 11.976, 0.188], [0.156, 0.188, 12.37]], "sites_fractional": [["Ba", 0.1998, 0.0577, 0.1257], ["O", 0.8172, 0.2839, 0.8135], ["Mg", 0.7495, 0.1334, 0.8068], ["Ba", 0.3557, 0.7125, 0.2214], ["O", 0.628, 0.866, 0.7163], ["O", 0.0738, 0.9892, 0.5823], ["O", 0.4736, 0.4281, 0.6021], ["Mg", 0.4585, 0.6145, 0.9179], ["Mg", 0.4902, 0.8248, 0.6559], ["O", 0.2171, 0.3707, 0.5751], ["Mg", 0.4748, 0.7772, 0.449], ["O", 0.8538, 0.3905, 0.0399], ["O", 0.081, 0.2165, 0.7711], ["O", 0.5278, 0.4429, 0.2192], ["Mg", 0.7904, 0.8833, 0.7424], ["Ba", 0.1456, 0.9775, 0.767], ["Mg", 0.9104, 0.7597, 0.4758], ["O", 0.769, 0.3562, 0.3389], ["Ba", 0.7042, 0.7564, 0.1628], ["Mg", 0.1424, 0.5428, 0.2645], ["O", 0.5841, 0.5734, 0.7999], ["Ba", 0.3363, 0.0132, 0.5138], ["Ba", 0.9077, 0.2336, 0.2136], ["O", 0.7847, 0.0481, 0.676], ["Mg", 0.4064, 0.4341, 0.1226], ["O", 0.5252, 0.9112, 0.5185], ["O", 0.1738, 0.7578, 0.854], ["O", 0.113, 0.3831, 0.3235], ["O", 0.3245, 0.8116, 0.4179], ["Mg", 0.4991, 0.8263, 0.0166], ["Mg", 0.9155, 0.9231, 0.1879], ["O", 0.1021, 0.499, 0.1159], ["O", 0.3025, 0.3082, 0.1557], ["O", 0.847, 0.5896, 0.1892], ["Ba", 0.4882, 0.5099, 0.403], ["Ba", 0.4852, 0.3373, 0.7888], ["O", 0.6819, 0.2171, 0.0792], ["Mg", 0.8749, 0.7657, 0.9275], ["O", 0.9305, 0.8901, 0.8227], ["O", 0.7747, 0.7305, 0.8178], ["O", 0.3528, 0.1925, 0.6765], ["Mg", 0.9448, 0.2663, 0.726], ["Ba", 0.0042, 0.486, 0.5208], ["O", 0.0655, 0.9345, 0.1864], ["O", 0.5964, 0.9489, 0.0747], ["Ba", 0.6547, 0.4721, 0.069], ["Ba", 0.0136, 0.7213, 0.7271], ["Mg", 0.1473, 0.3479, 0.1651], ["Mg", 0.8075, 0.5062, 0.3205], ["O", 0.5999, 0.1695, 0.8404], ["Ba", 0.5997, 0.2512, 0.2735], ["O", 0.5943, 0.6878, 0.0118], ["O", 0.0862, 0.692, 0.2586], ["Mg", 0.9339, 0.6866, 0.2814], ["Ba", 0.0891, 0.1854, 0.4842], ["Ba", 0.8126, 0.5071, 0.8405], ["O", 0.3771, 0.3005, 0.4065], ["Ba", 0.1182, 0.8882, 0.3782], ["O", 0.6912, 0.0495, 0.4419], ["O", 0.8853, 0.8403, 0.3304], ["Mg", 0.3411, 0.2661, 0.0051], ["Mg", 0.3355, 0.2028, 0.2885], ["O", 0.8933, 0.5601, 0.67], ["O", 0.0871, 0.0431, 0.9499], ["O", 0.3627, 0.5729, 0.0448], ["O", 0.8281, 0.8512, 0.5784], ["O", 0.819, 0.0914, 0.9495], ["O", 0.9165, 0.0904, 0.4389], ["O", 0.3542, 0.5961, 0.7886], ["O", 0.4172, 0.1247, 0.9923], ["O", 0.3417, 0.8772, 0.6897], ["Mg", 0.8217, 0.9964, 0.3687], ["Mg", 0.9166, 0.9993, 0.5808], ["O", 0.798, 0.0329, 0.2137], ["Mg", 0.9472, 0.5187, 0.0751], ["Mg", 0.1042, 0.2084, 0.93], ["Mg", 0.9399, 0.9886, 0.9458], ["O", 0.8817, 0.8587, 0.0524], ["O", 0.0556, 0.7161, 0.5214], ["Mg", 0.5569, 0.2062, 0.9897], ["Mg", 0.6206, 0.7344, 0.8444], ["O", 0.4804, 0.3538, 0.998], ["O", 0.5462, 0.7312, 0.316], ["O", 0.4627, 0.7871, 0.8695], ["Mg", 0.6726, 0.9573, 0.5764], ["O", 0.2776, 0.5467, 0.3608], ["Mg", 0.2189, 0.2788, 0.7272], ["Mg", 0.2426, 0.3949, 0.4109], ["Ba", 0.4554, 0.027, 0.8122], ["Ba", 0.7655, 0.2313, 0.5219], ["O", 0.4922, 0.6808, 0.5762], ["O", 0.9353, 0.2991, 0.5776], ["Mg", 0.8086, 0.2549, 0.9723], ["O", 0.3741, 0.8833, 0.0996], ["Ba", 0.5788, 0.9567, 0.3132], ["O", 0.958, 0.6265, 0.9497], ["Ba", 0.2514, 0.6617, 0.5417], ["Ba", 0.1016, 0.7711, 0.0536], ["Mg", 0.4721, 0.5668, 0.6868], ["Ba", 0.1999, 0.525, 0.9236], ["O", 0.2255, 0.0976, 0.3432], ["O", 0.8563, 0.6162, 0.4175], ["O", 0.2449, 0.3051, 0.8874], ["O", 0.4556, 0.1048, 0.2412], ["Ba", 0.72, 0.657, 0.6091], ["Mg", 0.4524, 0.0216, 0.1088], ["O", 0.0743, 0.2375, 0.0862], ["Mg", 0.7247, 0.0489, 0.0734], ["Mg", 0.3207, 0.7596, 0.8049], ["Mg", 0.3706, 0.3125, 0.5639]]}, "run_times": ["r²SCAN and HSE06 on the channel's crystal in our DFT code (8 atoms): 26 s on 16 vCPUs (Intel Xeon).", "melt, quench and vibrations of the glass with PET-MAD, 6 runs (110 atoms): 2,483 to 2,905 s each on 4 vCPUs (AMD EPYC).", "r²SCAN relaxation of the glass in our DFT code, 6 runs (110 atoms): 106 to 374 s each on 16 vCPUs (AMD EPYC, Intel Xeon).", "levels of the glass in our DFT code, once with HSE06 and twice with dielectric-dependent PBE0, 6 runs (110 atoms): 576 to 788 s each on 16 vCPUs (AMD EPYC, Intel Xeon).", "melt and quench of the insulator on the channel with PET-MAD, 10 runs (224 atoms): 533 to 1,401 s each on 16 vCPUs (AMD EPYC, Intel Xeon).", "r²SCAN relaxation of the stack in our DFT code, 10 runs (224 atoms): 156 to 349 s each on 16 vCPUs (AMD EPYC, Intel Xeon)."]}